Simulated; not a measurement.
{"formula": "Ca6N3H2I", "space_group": "P-3m1", "property": "effective masses", "method": {"name": "r²SCAN without spin–orbit coupling or phonons, as the bare bands' conductivity masses, averaged over each edge's carriers at 300 K", "program": "The DFT code and BoltzTraP2 26.3.1", "known_error": "In our tests against HSE06 with spin–orbit coupling, r²SCAN's mean masses were 8% off for the electrons of 12 semiconductors and 13% off for the holes of nine, which were mostly too light."}, "notes": ["A carrier's mass is the harmonic mean over directions.", "The distance to the next band is the least at one k-point, among the states within 0.1 eV of the edge.", "Spin–orbit coupling on its heavy atoms can change the masses markedly.", "Spin–orbit coupling splits a degenerate valence top, and can make the holes' density-of-states mass lighter.", "Values are capped at 50 mₑ. A heavier mass is only rough, and the interpolation's noise can make it far too light.", "The remaining notes are on the crystal's structure and ground state.", "The gap in r²SCAN is typically 20 to 30% too narrow, by our tests.", "With spin–orbit coupling a gap in r²SCAN is usually too narrow, so it needn't be nearer the real one than the gap without."], "values": {"electron_mass_mₑ": 1.1, "electron_masses_by_direction_mₑ": {"in the ab plane": 0.87, "along c": 2.0}, "electron_density_of_states_mass_mₑ": 2.1, "effective_density_of_conduction_states_at_300_K_per_cm3": 7.8e+19, "conduction_bottom_at": "M", "distance_to_the_next_conduction_band_eV": 0.18, "hole_mass_mₑ": 1.4, "hole_masses_by_direction_mₑ": {"in the ab plane": 0.94, "along c": "over 50"}, "hole_density_of_states_mass_mₑ": 2.5, "effective_density_of_valence_states_at_300_K_per_cm3": 9.9e+19, "valence_top_at": "Γ", "distance_to_the_next_valence_band_eV": 0.0}, "structure": {"cell": {"a": 3.656, "c": 18.872}, "sites": [["Ca", "2c", 0, 0, 0.2394], ["Ca", "2d", "1/3", "2/3", 0.0646], ["Ca", "2d", "1/3", "2/3", 0.6313], ["N", "1a", 0, 0, 0], ["N", "2d", "1/3", "2/3", 0.3041], ["H", "2d", "1/3", "2/3", 0.8479], ["I", "1b", 0, 0, 0.5]], "relaxed_in": "r²SCAN", "starting_structure": "a calculated one, made by putting other elements into a structure from the Materials Project or the Crystallography Open Database and relaxing it with the learned potential PET-OMat"}, "ground_state": {"method": "r²SCAN", "program": "dft", "energy_above_hull_meV_per_atom": 20, "magnetic_order": "none"}, "notes_on_the_results": {"notes": ["Holes, whose edge lies at Γ: 0.94 mₑ in the ab plane and 3400 along c, with a harmonic mean of 1.40. Their density-of-states mass, with all bands and valleys, is 2.49 mₑ. Two bands meet at the edge, to within 5 meV."]}, "run_times": {"this_property": ["r²SCAN single point with band energies, 3 runs (12 atoms, 98 k-points): from 8 s (bands at 1 k-point) to 29 s (bands at 69 k-points) on 4 vCPUs (Intel Xeon), summing to 47 s.", "r²SCAN single point with band energies, 4 runs (12 atoms, 98 k-points): from 7 s (bands at 238 k-points) to 16 s (bands at 320 k-points) on 16 vCPUs (Intel Xeon), summing to 47 s.", "BoltzTraP2, band interpolation and Boltzmann transport (12 atoms, 9 bands, 433 irreducible k-points): 25 s on 4 vCPUs (Intel Xeon).", "Together these used 17 vCPU-minutes."]}}